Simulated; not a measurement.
{"formula": "Rb2HgF4", "space_group": "I4/mmm", "property": "spin–orbit splittings at the band edges", "method": {"name": "r²SCAN with spin–orbit coupling", "program": "dft", "known_error": "In our tests on 11 semiconductors with no atom heavier than tellurium, r²SCAN's split-off energies were typically 5% under the measured ones (in Carrier and Wei, arXiv:cond-mat/0403409), while its gaps are usually too narrow, and its spin splittings have had only one test against measurement (Sakano et al., arXiv:1205.3005)."}, "notes": ["The bands, and so the gap, were made self-consistent with spin–orbit coupling, with no atom moved.", "The crystal has an inversion, which with time reversal keeps every level twofold, so no band's spins are split.", "Coordinates of k are in the reciprocal axes of the conventional cell.", "The remaining notes are on the crystal's structure and ground state.", "A real form can lie above another if it is made at high pressure or temperature. DFT can also misrank two forms, as r²SCAN puts rutile above anatase, and hcp Co above bcc.", "The gap of a halide in r²SCAN is typically 25 to 35% too narrow, by our tests.", "With spin–orbit coupling a gap in r²SCAN is usually too narrow, so it needn't be nearer the real one than the gap without."], "structure": {"cell": {"a": 4.582, "c": 13.748}, "sites": [["Rb", "4e", 0, 0, 0.3594], ["Hg", "2a", 0, 0, 0], ["F", "4c", 0, 0.5, 0], ["F", "4e", 0, 0, 0.1631]], "relaxed_in": "r²SCAN", "starting_structure": "a calculated one from the Materials Project"}, "values": {"r²SCAN_gap_without_the_coupling_eV": 2.41, "r²SCAN_gap_with_the_coupling_eV": 2.3, "valence_top_at": "zone-boundary point k = (0.5, 0.5, 0)", "conduction_bottom_at": "Γ", "valence_spin_splitting_meV": 0, "valence_spin_splitting_coefficient_α_eV_Å": 0, "conduction_spin_splitting_meV": 0, "conduction_spin_splitting_coefficient_α_eV_Å": 0}, "ground_state": {"method": "r²SCAN", "program": "dft", "energy_above_hull_meV_per_atom": 6, "magnetic_order": "none"}, "notes_on_the_results": {"notes": ["Without the coupling, neither edge is a threefold level that lies clear of the other bands, so no split-off energy is given.", "The remaining notes are on the crystal's structure and ground state.", "The crystal lies 6 meV per atom above another structure of this formula, one from our own calculations in space group Cmce."]}, "run_times": {"this_property": ["r²SCAN+SOC single point with band energies (7 atoms, 75 k-points, with a search for the band edges over many further k-points): 5 s on 16 vCPUs (AMD EPYC)."]}}